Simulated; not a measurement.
{"film": "amorphous In–Ga oxide (In:Ga = 1:5)", "defect": "one added H", "method": "Plane-wave PAW DFT in VASP 6.6.1, with the potentials In_d, Ga_d_GW, Zn, O and H, at 450 eV, in a periodic amorphous cell of about 72 metal atoms, made self-consistent at the one k-point (¼, ¼, ¼). Each run begins with a rough one in PBEsol, which in a charged cell gives a BRMIX warning, as it starts from neutral atoms. Every run is a single point at a structure that r²SCAN relaxed in our DFT code, in a cell that a learned potential had quenched. A defect's structure is a minimum from a search about one site. It needn't be the lowest there, nor its charge the stable one. The cell has one defect for about 100 O, and a uniform background cancels any charge. Its O are matched to the perfect film's by the least movement, which also names any vacant site, and a distance from the defect is from the nearest of that site and its H. r²SCAN and LAK are meta-GGAs, and HSE06 is a screened hybrid. A shift is a core electron's binding energy, as XPS sees it, less its element's mean in the perfect cell. An initial-state shift has no hole, and is that of the depth of r²SCAN's 1s level, for the metals too. A shift with the hole comes from the cost in total energy of taking an electron from one atom's O 1s, In 3d, Ga 2p or Zn 2p shell and out of the cell, while the valence electrons relax, without spin, and the atoms and the other core electrons are held. That cost less the 1s level's depth is set against its mean over eight O, or two atoms of that metal, drawn at random from the perfect cell, and the difference is added to the initial-state shift. A defect's cell is aligned with the perfect one on the levels of the half of the atoms that lie furthest from the defect. The atoms described are any hydroxyl's O, the nearest metal to any H on metal and, where electrons are trapped, the nearby metal or pair of metals whose spheres gain most s electrons in r²SCAN. Beside an H, those must also match the metals that hold the electrons in our DFT code. If that leaves no O or no metal, the most changed one is added, which is that within 4 Å whose 1s level the defect moves most, up or down. In, Ga and Zn count as bonded to O within 2.65, 2.35 and 2.5 Å, and to H within 2.45, 2.2 and 2.25, and H to O within 1.3.", "film's_making": "The film is modelled by 8 cubic, periodic and stoichiometric cells of 180 atoms, with no surface and no hydrogen of their own. A learned potential cooled each from a melt, at 10 K/ps from 1,900 to 700 K, at no pressure. r²SCAN relaxed the cells to zero pressure, though a cube keeps a shear stress of about 1 GPa, and aged them: it put a vacancy (neutral, and +2) or a proton at each O, or a hydride beside each metal atom, relaxed, undid that and relaxed again, and kept any form that was over 0.04 eV lower with no O–O or metal–metal bond. A wider search can still find lower ones. A sputtered or ALD film isn't made so, and its structure may differ.", "known_errors": "An initial-state shift can have the wrong sign beside a defect: in our first 450 or so defects, r²SCAN's hole added 0.4 to 1.0 eV at a hydroxyl, and took 0.3 to 1.0 eV from a metal with trapped electrons, 0.2 ± 0.1 from a hydride's metal and 0.1 ± 0.2 from an O beside a vacancy. Beside a charged defect that was alone, with no free carriers, the shifts would be roughly 0.2 eV higher for each positive charge and lower for each negative one, which can be 100% of them, and that isn't added. The few drawn atoms leave the zero of the shifts with a hole unsure by about 0.04 eV, or 8% of a shift of 0.5 eV. In five defects' cells, a cutoff of 600 eV or four k-points moved r²SCAN's shifts by at most 0.01 eV, or 2% of their mean size. Between gases, such shifts were within about 5% of those of PySCF with all electrons, though each metal had only two or three gases. No larger cell was tried, and no second code has repeated a film.", "lab_check": "Against hydroxyls' measured O 1s shifts in eight crystalline hydroxides and oxyhydroxides, r²SCAN's were 14% (0.16 eV) off on average, mostly too small, which passes our bar of 25%. LAK's and HSE06's were 12% off. In amorphous InGaZnO₄, ZnGa₂O₄ and ZnAl₂O₄, seven separations of O 1s from a metal's line, less the same in that metal's own oxide, were 92% (0.23 eV) off in r²SCAN, which misses that bar, though the sources themselves scatter by 0.1 to 0.3 eV. The shifts of metal–metal bonds in GaSe and InSe had the right sign and were 33% too small, but are too few for a test. No shift at a vacancy or a hydride was checked.", "series": "XPS shifts: added H atoms in amorphous In–Ga oxide (In:Ga = 1:5)", "cell": {"name": "cell 3, site 161", "atoms_with_no_defect": "In12 Ga60 O108", "side_Å": 13.06, "film's_density_g/cm³": 5.5}, "charge": "−1", "hydrogen_is": "a hydroxyl", "atoms_within_4_Å_of_the_defect_or_described_below,_by_their_numbers_in_this_cell,_xyz_in_Å": "H 180: 0.00 0.00 0.00; O 106: -0.03 0.96 0.15; O 122: -1.00 -0.99 1.28; Ga 26: -1.61 0.85 1.43; O 91: 0.38 -2.10 -1.17; Ga 42: -1.02 1.91 -1.33; Ga 18: 2.22 0.89 0.97; Ga 19: -1.20 -1.52 -1.81; O 98: -1.68 0.27 -2.11; O 161: 2.68 -0.60 -0.19; Ga 60: 0.27 -1.31 2.53; O 78: 1.35 0.23 2.63; Ga 70: 2.07 -1.42 -1.79; O 157: 1.12 -0.20 -2.87; O 124: -2.31 2.07 0.12; O 89: 0.63 2.83 -1.58; O 112: 1.32 -2.61 1.74; O 97: -2.40 -2.33 -0.70; Ga 58: -2.72 -1.88 1.08; Ga 56: 2.30 2.52 -0.81; O 76: -3.23 -0.17 1.71; O 114: -1.21 1.50 3.12; In 7: 0.98 -3.77 -0.06", "about_this_form": ["Its H is bonded as at charge +1, and metals nearby trap the two further electrons. Except in Ga-rich films with no In, such forms nearly always lie over their site's form at +1 in HSE06, even with the Fermi level at the conduction edge.", "The film doesn't go back once this defect is undone, so its changes include a lasting rearrangement."], "atoms": [{"line": "O 1s of atom 106", "is": "a hydroxyl's O", "neighbours_(and_how_many_O_each_metal_has)": "Ga at 2.02 Å (5 O), Ga at 2.03 Å (5 O); H at 0.973 Å", "from_the_defect_Å": 0.97, "in_the_perfect_film": "Ga at 1.83 Å (4 O), Ga at 1.83 Å (4 O), Ga at 2.04 Å (5 O)", "moved_from_there_Å": 3.06, "initial-state_shift_in_r²SCAN_eV": 0.17, "of_which_the_change_from_the_perfect_film_eV": 0.38, "shift_with_the_hole_eV": {"r²SCAN": 0.58, "LAK": 0.66, "HSE06": 0.56}}, {"line": "Ga 2p of atom 56", "is": "a metal with a share of the trapped electrons", "neighbours": "O at 1.87, 1.88 and 1.93 Å; nearest metal Ga at 2.41 Å", "from_the_defect_Å": 3.5, "in_the_perfect_film": "O at 1.80, 1.83, 1.83 and 1.86 Å; nearest metal Ga at 3.05 Å", "moved_from_there_Å": 0.19, "s_electrons_gained_in_r²SCAN": 0.1, "initial-state_shift_in_r²SCAN_eV": -0.39, "of_which_the_change_from_the_perfect_film_eV": 0.09, "shift_with_the_hole_eV": {"r²SCAN": -0.77, "LAK": -0.85, "HSE06": -0.82}}, {"line": "Ga 2p of atom 18", "is": "a metal with a share of the trapped electrons", "neighbours": "O at 1.93, 1.94 and 2.00 Å; nearest metal Ga at 2.41 Å", "from_the_defect_Å": 2.58, "in_the_perfect_film": "O at 1.83, 1.84, 1.85 and 1.86 Å; nearest metal Ga at 3.00 Å", "moved_from_there_Å": 0.47, "s_electrons_gained_in_r²SCAN": 0.09, "initial-state_shift_in_r²SCAN_eV": -0.04, "of_which_the_change_from_the_perfect_film_eV": 0.06, "shift_with_the_hole_eV": {"r²SCAN": -0.42, "LAK": -0.46, "HSE06": -0.47}}], "other_atoms_within_4_Å": {"columns": "the atom (and its neighbours), its distance from the defect in Å, its initial-state shift in r²SCAN, and the change in that from the perfect film, in eV", "rows": ["O 122 (Ga3) 1.90 -0.72 -0.93", "Ga 26 (5 O, was 4 O) 2.32 -0.23 -0.39", "O 91 (InGa2) 2.43 -0.54 -0.15", "Ga 42 (5 O, was 4 O) 2.54 -0.27 -0.12", "Ga 19 (4 O) 2.65 -0.27 -0.23", "O 98 (Ga3) 2.71 0.06 -0.11", "O 161 (Ga3) 2.75 -0.35 -0.38", "Ga 60 (4 O, was 5 O) 2.87 0.03 -0.16", "O 78 (InGa3, was InGa2) 2.97 0.23 0.23", "Ga 70 (5 O) 3.09 -0.50 -0.18", "O 157 (Ga3) 3.09 -0.66 -0.04", "O 124 (Ga3) 3.11 -0.07 -0.63", "O 89 (Ga3, was Ga2) 3.30 -0.71 0.08", "O 112 (InGa2) 3.40 -0.07 0.01", "O 97 (Ga3) 3.42 -0.20 -0.14", "Ga 58 (5 O, was 4 O) 3.47 -0.60 -0.57", "O 76 (Ga3) 3.66 -0.12 -0.64", "O 114 (InGa2) 3.66 -0.20 -0.02", "In 7 (5 O) 3.90 -0.01 -0.24"]}, "initial-state_shifts_in_r²SCAN_of_the_cell's_107_O_other_than_a_hydroxyl's": {"mean_change_from_the_perfect_film_of_the_12_within_4_Å_eV": -0.23, "greatest_eV": {"here": 1.0, "at_the_same_sites_in_the_perfect_film": 0.94}, "number_over_+0.8_eV": {"here": 2, "at_the_same_sites_in_the_perfect_film": 2}}, "rough_addition_to_the_shifts_beside_the_defect_if_it_were_alone,_with_no_background_or_free_carriers,_as_a_point_charge_in_the_film's_calculated_static_permittivity_eV": -0.22, "mean_seconds_for_one_hole_on_16_vCPUs,_with_the_last_two_starting_from_r²SCAN's_orbitals": {"the start in PBEsol": 292, "r²SCAN": 452, "LAK": 554, "HSE06": 3313}, "run_times": ["r²SCAN ground state, with core levels and field gradients, in VASP, 2 runs (180 to 181 atoms): 642 to 770 s each on 16 vCPUs (AMD EPYC, Intel Xeon).", "single points with a core hole in r²SCAN, then LAK, then HSE06, in VASP, 3 runs (181 atoms): 4,094 to 4,999 s each on 16 vCPUs (AMD EPYC, Intel Xeon).", "LAK ground state, with core levels and field gradients, in VASP (181 atoms): 1,212 s on 16 vCPUs (AMD EPYC).", "HSE06 ground state, with core levels and field gradients, in VASP (181 atoms): 2,612 s on 16 vCPUs (Intel Xeon)."]}